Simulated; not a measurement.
{"formula": "Mg4N2S", "space_group": "Cmcm", "property": "Bader charges", "method": {"name": "r²SCAN, with Bader's analysis of the density", "program": "our DFT code", "known_error": "In our tests on over 100 crystals, our DFT code's and VASP's mean charges of an element differed by 0.01 e in the median, and by about 0.3 e at most, in perchlorates, where our DFT code's match a calculation with all the electrons."}, "notes": ["A Bader charge is not an oxidation state: in a salt it's usually smaller, and in an alloy it also counts how the atoms share the space.", "Our own script averages the atoms' charges, and gives any maximum of the density on a bond between two like atoms of a non-metal or metalloid to those atoms.", "The remaining notes are on the crystal's structure and ground state.", "The gap in r²SCAN is typically 20 to 30% too narrow, by our tests."], "values": {"mean_charges_e": {"Mg": 1.68, "N": -2.45, "S": -1.81}, "mean_basin_volumes_Å3": {"Mg": 5.4, "N": 21.1, "S": 28.9}}, "structure": {"cell": {"a": 3.268, "b": 10.773, "c": 10.532}, "sites": [["Mg", "4a", 0, 0, 0], ["Mg", "4c", 0, 0.4393, 0.25], ["Mg", "8f", 0, 0.2591, 0.5992], ["N", "8f", 0, 0.3661, 0.0694], ["S", "4c", 0, 0.1123, 0.25]], "relaxed_in": "r²SCAN", "starting_structure": "a calculated one from the Alexandria database"}, "ground_state": {"method": "r²SCAN", "program": "our DFT code", "energy_above_hull_meV_per_atom": 103, "magnetic_order": "none"}, "run_times": {"this_property": ["Our DFT code, r²SCAN single point with Bader charges (14 atoms, 216 k-points): 16 s on 4 vCPUs (AMD EPYC)."]}}